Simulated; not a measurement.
{"formula": "Sn2P2O7", "space_group": "P-1", "property": "refractive index and optical absorption", "method": {"name": "r²SCAN+rVV10 by independent particles, moved to HSE06's gap, without excitons, local fields, phonons or spin–orbit coupling", "program": "dft", "known_error": "In our tests on 54 crystals with direct gaps over 1.2 eV, it missed the refractive index measured below the gap by 3% on average, while Abbe numbers were about a quarter too high, and absorption near the edge was often only half the measured."}, "notes": ["Local fields, which are strong in a molecule or a molecular ion, would lower the index most along its bonds, and can halve the birefringence.", "The onsets share the error of HSE06's gap. In our tests on 31 oxides and halides of Zn, Cd, Ga, In, Ge, Sn or Sb, HSE06's gap was nearly always narrower than the measured one, by 0.55 eV on average.", "Coordinates of k are in the reciprocal axes of the conventional cell.", "The remaining notes are on the crystal's structure and ground state.", "A crystal with this formula and space group has been made, but this one began from another, predicted structure, and needn't have the same arrangement of atoms.", "The gap in r²SCAN+rVV10 is typically 20 to 30% too narrow, by our tests."], "structure": {"cell": {"a": 7.007, "b": 7.091, "c": 8.328, "alpha": 98.64, "beta": 106.34, "gamma": 116.31}, "sites": [["Sn", "2i", 0.0472, 0.1941, 0.3351], ["Sn", "2i", 0.3293, 0.62, 0.8733], ["P", "2i", 0.1534, 0.8403, 0.1614], ["P", "2i", 0.4639, 0.6895, 0.3153], ["O", "2i", 0.0403, 0.2945, 0.7819], ["O", "2i", 0.1199, 0.7284, 0.9772], ["O", "2i", 0.1953, 0.0742, 0.1864], ["O", "2i", 0.3035, 0.5249, 0.3796], ["O", "2i", 0.2861, 0.1822, 0.5566], ["O", "2i", 0.3907, 0.8723, 0.2953], ["O", "2i", 0.4447, 0.5843, 0.1306]], "relaxed_in": "r²SCAN+rVV10", "starting_structure": "a calculated one from the Alexandria database"}, "values": {"refractive_index_at_long_wavelengths": 1.83, "electronic_permittivity": 3.36, "refractive_index_at_589_nm": 1.88, "refractive_index_at_589_nm_by_polarisation": {"at 49° from a": 1.82, "at 39° from c": 1.88, "at 29° from b": 1.93}, "birefringence_at_long_wavelengths": 0.086, "birefringence_at_589_nm": 0.107, "abbe_number": 26, "onset_of_direct_absorption_at_1_per_μm_eV": 4.3, "onset_above_band_gap_eV": 0.56, "onset_of_direct_absorption_at_10_per_μm_eV": 4.82, "direct_absorption_at_589_nm_per_μm": 0, "efficiency_of_an_ideal_solar_cell_0.5_μm_thick_by_direct_absorption_percent": 0.0}, "ground_state": {"method": "r²SCAN+rVV10", "program": "dft", "energy_above_hull_meV_per_atom": 9, "magnetic_order": "none"}, "notes_on_the_results": {"notes": ["Every transition is moved up by 0.73 eV, which makes the least direct gap 3.75 eV, as in HSE06. That is also its band gap.", "The transition across r²SCAN+rVV10's least direct gap, at the zone-boundary point k = (0, 0.5, −0.5), is forbidden or nearly so: its Kane energy 2|p|²/m is under 0.01 eV. The first transition at that point whose mean Kane energy is 1 eV or more lies 1.06 eV higher.", "Direct absorption that is under 1 per μm, but can still matter in a thick piece, begins at the least direct gap of 3.75 eV.", "Some polarisation reaches 1 per μm at 4.21 eV, and at 4.64 eV all of them do, a spread of 0.43 eV. The first polarisation lies at 30° from b and the last at 50° from b, 80° apart.", "Up to 11 eV, the mean ε₂, smoothed by 0.1 eV, has peaks of 3.5 at 5.7 eV, 3.2 at 6.2 eV and 3.2 at 7.8 eV.", "The remaining notes are on the crystal's structure and ground state.", "The crystal lies 9 meV per atom above another structure of this formula, a measured one (COD 4000542) in space group P-1 too but with its atoms arranged differently."]}, "run_times": {"this_property": ["HSE06 single point with band energies (22 atoms, 18 k-points, bands at 5 k-points): 16 s on 16 vCPUs (AMD EPYC).", "r²SCAN+rVV10 single point with independent-particle optics (22 atoms, 48 k-points, 151 bands, k·p interpolation between the k-points): 34 s on 16 vCPUs (AMD EPYC).", "r²SCAN+rVV10 single point with independent-particle optics (22 atoms, 48 k-points, 1 k-point for the optics, 36 empty bands): 21 s on 16 vCPUs (AMD EPYC).", "Together these used 19 vCPU-minutes."]}}